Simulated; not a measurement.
{"film": "Ir", "face": "Ir(111)", "precursor": "Ir(C2H4)2(acac)", "co_reactants": ["CH3OH"], "abbreviations": {"Hacac": "acetylacetone (enol), C5H8O2", "acac": "acetylacetonate, C5H7O2"}, "about": "A calculated cycle of thermal atomic layer deposition (ALD), in growth on one face of the film itself, so it says nothing of nucleation on another material. Its values are calculated, and use a measurement only where they say so. The precursor and the process may never have been tried, and volatility wasn't calculated. * marks an adsorbed species, (g) a gas and (s) a solid. Formulas show which atoms are joined, and no multiple bonds.", "caveat": "In rev-vdW-DF2's tests of this slab with Cl, CO and an adatom, a finer k-mesh than the energies' moved an energy of adsorption by up to 0.02 eV (1.0%), a wider cell (where the site was the same) by 0.05 eV (2.3%), and more held layers by 0.06 eV (2.9%), where the percentages are of those energies' mean size.", "series": ["Thermal ALD on Ir(111) with CH3OH, in which the metal's precursor changes", "Thermal ALD on Ir(111) from Ir(C2H4)2(acac), in which the co-reactant changes", "Thermal ALD from Ir(C2H4)2(acac) and CH3OH, in which the film or its face changes"], "conditions": "Ir(C2H4)2(acac) at 10 Pa for 2 s, then CH3OH at 100 Pa for 10 s, each followed by 5 s in vacuum.", "method": {"slab": "The slab was cut from the crystal at rev-vdW-DF2's lattice (a = 3.859 Å), and is 11.1 Å thick, with its lowest 67% of atoms held.", "dft": "Plane-wave PAW DFT in our DFT code. Each adsorbed fragment and each step was calculated alone on a slab about 11 to 14 Å wide. Learned potentials proposed poses and paths, and rev-vdW-DF2 gave the structures and the adsorbates' harmonic vibrations. r²SCAN+rVV10, optB88-vdW and RPBE are single points on those. optB88-vdW is close kin to rev-vdW-DF2, so their agreement shows little. RPBE has no dispersion, and can leave a molecule unbound on those structures, which acts as a false barrier to its landing, so its kinetics means little for bulky precursors.", "network": "The steps were listed by rule: the loss of each ligand, the scissions of small fragments, chosen transfers of H and of ligands, and the ways to volatile products. A step outside that list may be faster. A metal complex or silane that any of our cycles doses is taken only in the pose in which it lands, even where a step makes it on the face. Some have a form that is lower by 0.2 to about 2 eV, so such a step can be far too slow. A larger ligand breaks down only by the one or two routes that a rough search with the learned potential PET-MAD found easiest, and takes H in one order. That choice matters: for one Ru precursor, adding other cycles' carbon fragments cut the growth 7 to 600 times, and the precursor's own deposition thousands of times.", "rates": "Harmonic transition-state theory, on the adsorbates' own modes less a saddle's lowest, with those under 50 cm⁻¹ raised to that, and ideal gases with their full entropy. There's no tunnelling, and equivalent paths count once. Diffusion and a molecule's landing in its adsorbed state are assumed to have no barrier. An atom joins or leaves a solid, with no barrier, as a bare adatom. On a flat face a lone one usually lies well above the solid, so the last ligand may leave more easily at a real step or island. A metal atom can also do so with one of the face's O, as at a kink, and in a further run with one halogen. Either can give etching, which may or may not be real. Where DFT's layers of a compound film's own elements, or of Al or Zn, gather into islands, atoms also pass straight between those and the solids, which can speed etching as well as growth, though a step's values are a lone adatom's. Other atoms first have to leave theirs.", "simulation": "Our own mean-field rate equations, with 15 sites a nm² and nothing fitted to measurements, ran from the clean face for up to 100 cycles. Residues can go on building up for thousands, so even a growth that isn't marked as still changing may later fall, or stop. By-products never return, one with a metal, Si or B but no C or H leaves no faster than its vapour pressure in that functional allows (where it isn't also a reactant, and the calculated solids and 100 Pa of O2 can make it up; RPBE's is often many powers of ten above the others', and can give false etching), and the face keeps its structure. In a cycle, residues stay on top and block the face, and a solid that their chemical potentials favour is only noted. The precursor was also run by itself, on the steps that all its cycles on this face share, and once more with its metal's carbides, nitrides, oxides and phosphides free to grow and one atomic layer of the film within reach. Any carbon of its own can also become graphite, with no barrier, in a third such run, and in no other. In those three its own O, and its N except on a nitride, are crowded as its other fragments are. No other solid has a surface of its own, so the model can miss the growth of an oxide that ends a real window. The cycles ended sooner only where they repeated exactly, or were very slow to integrate. Any others are marked as still changing if their deposit varied by over 5% plus 0.005 atoms a nm² in the last 30, unless they swing. A swing's mean can depend on the time steps. Bare foreign adatoms that are under 1e-20 a site name no solid, unless the face also holds islands of them, or bare carbon chains.", "crowding": "A fragment's binding weakens as in DFT's layers of it, or of one with the same two or more atoms other than H, and steeply beyond the densest, which a small cell can make too sharp for a large ligand. Any other, and NH3, is raised by the layer's spreading pressure times its van der Waals footprint, and if it's volatile by at most its binding. Any attraction in DFT's layers is left out, unless single atoms gather into islands. A gas with a calculated vapour pressure counts as volatile above 1e-4 Pa, a sharp switch that can itself start or stop the growth. Only this cycle's own layers lend their curves, so another cycle on this face may crowd the same fragment differently. A molecule that may lie on top of the layer takes almost no room, so one that evaporates slowly can pile up past a layer. A metal complex's saddle is raised as its reactants are, and any other by the mean of its two sides. There are no hydrogen bonds between unlike species, so NH3 and H2O are hindered too much. In 5678 of our rev-vdW-DF2 calculations of a fragment or a saddle in a layer of another, made after this rule was chosen, the mean rise was 0.52 eV, and 0.80 eV by this rule, whose mean error was 0.50 eV (77% of the rises' mean size). 40% of those layers were of O, CO, Cl or F, and 75% on pure metals. A full layer can jam, since a step's products need their whole size in it, which can give a false lack of growth. Growth can be very sensitive to those sizes: making one residue 7% smaller cut one cycle's a hundredfold, and giving fragments that differ only in H their own sizes, in place of one, moved some onsets by over 200 K, in several functionals alike. The model also assumes that H crowds only H, that bare metal atoms crowd only each other, that a co-reactant's own O, N, halogen, Si, B, Al or Zn species crowd only each other (but for O beside a halide or oxide precursor), and that all the rest crowd each other. In DFT's layers those groups do crowd each other. The assumption stands in for a real layer's defects and for reactions on top of it, so the groups' amounts can add up to more than a real face holds. One further run has a single group. Where a layer was calculated in two cells, and its lone fragment binds more strongly in the wider one than in the narrower, that gain is left out, as is any smaller repulsion."}, "checks_against_measurements": ["This model missed our pass mark against published processes (70% of each outcome right, and temperatures within 50 K, better than guessing their median and 75% in order). So did an earlier version, whose cases guided its changes. It ran at its own doses, on flat faces, and is fitted to no case, but wasn't built blind to any. Growth counted, self-limited or not, at any temperature that the paper tried, unless one foreign solid stayed favoured. The figures are rev-vdW-DF2's. Its new cases are too few for a pass. Of 6 processes that grew the metal, it grew it in 3, but all of those are just old cases with one more dose. In 6 that grew an oxide or a nitride, it grew no metal, but nothing else either. For 7 precursors, its temperatures of decomposition were a mean 219 K from the published ones (42% of the absolute temperature; +162 K with its sign), or 120 K (23%; +40 K) if their carbon can become graphite, against 85 K for guessing their median. Many of the published ones are only upper bounds, and one is disputed. On the old cases, which are no test of the changes, it grew the metal in 19 of the 24 that did (RPBE in 4, and rev-vdW-DF2 in 2 if every adsorbate crowds every other), and wrongly in 3 of the 11 that didn't. It was off by 78 K (16%; +58 K) in 18 lowest reported temperatures of growth, against 47 K for guessing, and by 267 K (50%; +255 K) in 8 of decomposition, or 126 K (24%; +37 K) with graphite, against 86 K. Temperatures outside 50 to 650 °C count as those ends, and without graphite 9 of the 15 precursors didn't decompose below 650 °C. Most of the processes that grew the metal burn the ligands of Ru, Rh or Ir, and none confirms the model's growth from a chloride, or of a silicide or an aluminide.", "Against the tabulated enthalpies of 26 whole reactions of 12 precursors (halides, carbonyls and RuO₄), for each molecule of precursor, the mean absolute error was 1.57 eV (47% of the mean size) in rev-vdW-DF2, 1.59 (47%) in r²SCAN+rVV10, 1.94 (57%) in optB88-vdW and 1.76 (52%) in RPBE. Every one was too far uphill in every method, so the methods' spread doesn't show this error. VASP repeated three of them in all but RPBE, and was a further 0.05 to 0.36 eV uphill (2% to 13% of the error). In rev-vdW-DF2, 93 differences between them of over 0.3 eV (5.1 on average) were 15% off, and 95% had the right sign. So rev-vdW-DF2 missed our pass mark (0.5 eV and 15%). For 3 that burn two precursors' ligands, the mean absolute error was 5.53 eV (8.9% of the mean size) in rev-vdW-DF2, 4.46 (7.1%) in r²SCAN+rVV10, 5.67 (9.1%) in optB88-vdW and 4.88 (7.8%) in RPBE. So rev-vdW-DF2 missed our pass mark (the same).", "Against 15 barriers of small molecules on Ru, Rh, Ir and NiAl, derived from measurements (three are those of functionals that match molecular beams, one of them RPBE), the mean absolute error was 0.41 eV (46% of the mean size) in rev-vdW-DF2, 0.50 (55%) in r²SCAN+rVV10, 0.35 (39%) in optB88-vdW and 0.16 (18%) in RPBE. On average rev-vdW-DF2 put the 7 from the gas 0.56 eV (77%) too low, the 5 splittings on the surface 0.29 eV (31%) too low and the 3 recombinations 0.28 eV (22%) too high. In rev-vdW-DF2, 29 differences between them of over 0.2 eV (0.87 on average) were 58% off, and 86% had the right sign. So rev-vdW-DF2 missed our pass mark (0.2 eV and 25%, with differences under 50% off and 85% right in sign). RPBE met it. Trends between faces are barely tested. No measured case had a halogen, a precursor or a large ligand, or was on Mo or a silicide.", "Against 9 binding energies of H, O and small molecules on Ru, Rh and Ir, derived from measurements, the mean absolute error was 0.33 eV (29% of the mean size) in rev-vdW-DF2, 0.49 (43%) in r²SCAN+rVV10, 0.33 (29%) in optB88-vdW and 0.29 (25%) in RPBE. In rev-vdW-DF2, all of them were too strong. RPBE's error is mostly that of NH₃ and two alkanes, which it binds too weakly or not at all. In rev-vdW-DF2, 7 differences between them of over 0.2 eV (0.61 on average) were 25% off, and 100% had the right sign. So rev-vdW-DF2 missed our pass mark (0.2 eV and 25%, with differences under 50% off and 85% right in sign). Trends between faces are barely tested. No measured case had a halogen, a precursor or a large ligand, or was on Mo or a compound."], "this_network": {"fragments": 52, "steps": {"with a saddle": 77, "with no saddle on their lowest proposed path": 2, "with an estimated top": 3}, "layers": 12}, "how_steps_are_given": "Each functional's list is the reaction energy and the barrier (electronic, in eV), and log10 of the rate constant per second at 200, 300 and 400 °C. All are for the bare face, and count from reactants that lie apart, so crowding changes them. A rate is the constant times each reactant's coverage, and a landing's is for one site at its dose's pressure. The bonds and the prefactor are rev-vdW-DF2's, and the prefactor goes with the electronic barrier at 300 °C. The lists of fastest steps rank only scissions, chosen transfers and desorption, and not additions or most other reverse steps, which may be faster.", "cycle": {"simulation": "rev-vdW-DF2's at 325 °C", "outcome": "unlimited growth, with solid C favoured", "its last cycle's balance for each Ir atom, to two figures, without traces but with side reactions, which an endless supply of gas can make huge": "Ir(C2H4)2(acac)(g) + 47 CH3OH(g) → Ir(s) + 2 C2H4(g) + 0.42 CO2(g) + 19 HCHO(g) + 1.8 C2H2(g) + 29 CO(g) + 76 H2(g) + 0.17 H2O(g)", "route": "One closed route along that cycle's net flows, for one unit of Ir. Others run beside it, so its net reaction needn't be the balance. On balance this route takes up no CH3OH.", "net": {"reaction": "Ir(C2H4)2(acac)(g) → Ir(s) + 2 C2H4(g) + 3/2 C2H2(g) + 2 CO(g) + 2 H2(g)", "electronic energy, and free energy at 200, 300 and 400 °C with each gas at 1 bar, in eV": {"rev-vdW-DF2": [6.45, 1.0, 0.03, -0.94], "r²SCAN+rVV10": [7.11, 1.66, 0.69, -0.28], "optB88-vdW": [6.29, 0.84, -0.13, -1.09], "RPBE": [5.42, -0.04, -1.0, -1.97]}, "agreement": "The functionals disagree on the sign at 300 °C, where they differ by up to 1.69 eV, or 365% of its mean size.", "by_other_methods": {"about": "Enthalpy at 298 K, partly from measurement. The gases and the solid's free atoms are in each method, in Gaussians, with rev-vdW-DF2's vibrations. The atoms condense by their elements' measured enthalpies of sublimation (CRC Handbook, 2000), and a compound forms from its elements in rev-vdW-DF2. It has no spin–orbit coupling, whose lowering of a heavy atom would put deposition further downhill. No rate or simulation uses it. Against the tabulated enthalpies of 12 reductions of gaseous halides and oxides by H₂, the mean absolute error was 0.46 eV (20% of the mean size) in ωB97M-V, 0.55 (23%) in ωB97M(2) and 0.35 (15%) in CCSD(T). So ωB97M-V missed our pass mark (0.5 eV and 15%). On the 26 reactions by which the slabs' methods were checked, the mean absolute error was 0.72 eV (21% of the mean size) in ωB97M-V, 0.85 (25%) in ωB97M(2) and 0.32 (9.4%) in CCSD(T). On the 3 that burn ligands, the mean absolute error was 1.68 eV (2.7% of the mean size) in ωB97M-V, 1.68 (2.7%) in ωB97M(2) and 0.32 (2.1%) in CCSD(T) (on the 1 that gave a value). No scored case had Rh or Ir.", "enthalpy_at_25_°C_eV": {"CCSD(T)": 4.94, "ωB97M-V": 5.03, "ωB97M(2)": 5.62}}}, "doses": [{"dose": "Ir(C2H4)2(acac)", "sum": "Ir(C2H4)2(acac)(g) → Ir(s) + CH3C(C)O* + 2 C2H4(g) + 1/2 C2H2(g) + CO(g) + 3/2 H2(g)", "steps": [{"step": "Ir(C2H4)2(acac)(g) → Ir(C2H4)2(acac)*", "rev-vdW-DF2": [-2.49, 0.0, 3.6, 3.6, 3.6], "r²SCAN+rVV10": [-3.06, 0.0, 3.6, 3.6, 3.6], "optB88-vdW": [-2.48, 0.0, 3.6, 3.6, 3.6], "RPBE": [0.33, 0.33, -7.3, -6.5, -6.0]}, {"step": "Ir(C2H4)2(acac)* → Ir(CH3C(O)CC(CH3)O)(C2H4)2* + H*", "rev-vdW-DF2": [-0.61, 0.67, 8.8, 9.7, 10.4], "r²SCAN+rVV10": [-0.7, 0.67, 8.8, 9.7, 10.4], "optB88-vdW": [-0.52, 0.78, 7.6, 8.8, 9.6], "RPBE": [-0.67, 0.61, 9.4, 10.3, 10.9], "bonds_at_the_saddle": "C–H 1.59 Å", "log10_prefactor": 15.6}, {"step": "Ir(CH3C(O)CC(CH3)O)(C2H4)2* → Ir(C2H4)2* + CH3C(O)CC(CH3)O*", "note": "Its lowest proposed path had no saddle. Any further barrier is the height of a pose on that path over the lowest one.", "rev-vdW-DF2": [-0.29, 0.11, 11.4, 11.6, 11.8], "r²SCAN+rVV10": [-0.39, 0.14, 11.2, 11.4, 11.6], "optB88-vdW": [-0.26, 0.06, 11.9, 12.0, 12.1], "RPBE": [-0.54, 0.1, 11.6, 11.7, 11.9], "log10_prefactor": 12.6}, {"step": "CH3C(O)CC(CH3)O* → CH3C(C)O* + CH3CO*", "rev-vdW-DF2": [-0.19, 0.73, 5.0, 6.3, 7.1], "r²SCAN+rVV10": [-0.17, 0.74, 4.9, 6.2, 7.1], "optB88-vdW": [-0.17, 0.83, 4.0, 5.4, 6.4], "RPBE": [-0.48, 0.88, 3.5, 5.0, 6.0], "bonds_at_the_saddle": "C–C 1.90 Å", "log10_prefactor": 12.7}, {"step": "Ir(C2H4)2* → Ir(C2H4)* + C2H4*", "rev-vdW-DF2": [-0.24, 0.26, 10.0, 10.4, 10.7], "r²SCAN+rVV10": [-0.21, 0.28, 9.7, 10.2, 10.5], "optB88-vdW": [-0.24, 0.27, 9.8, 10.3, 10.6], "RPBE": [-0.31, 0.32, 9.4, 9.9, 10.2], "bonds_at_the_saddle": "Ir–C 2.86 Å", "log10_prefactor": 12.7}, {"step": "Ir(C2H4)* → Ir* + C2H4*", "rev-vdW-DF2": [0.68, 1.09, 0.6, 2.5, 3.9], "r²SCAN+rVV10": [0.74, 1.11, 0.4, 2.4, 3.8], "optB88-vdW": [0.67, 1.12, 0.3, 2.3, 3.7], "RPBE": [1.04, 1.48, -3.6, -0.9, 1.0], "bonds_at_the_saddle": "Ir–C 2.36 Å", "log10_prefactor": 12.1}, {"step": "CH3CO* → CH2CO* + H*", "rev-vdW-DF2": [0.23, 0.95, 3.2, 4.7, 5.8], "r²SCAN+rVV10": [0.11, 0.88, 3.9, 5.4, 6.4], "optB88-vdW": [0.33, 1.08, 1.8, 3.5, 4.8], "RPBE": [0.49, 1.19, 0.6, 2.6, 4.0], "bonds_at_the_saddle": "C–H 1.48 Å", "log10_prefactor": 13.1}, {"step": "CH2CO* → CHCO* + H*", "rev-vdW-DF2": [-0.23, 0.38, 10.8, 11.3, 11.7], "r²SCAN+rVV10": [-0.17, 0.45, 10.1, 10.7, 11.2], "optB88-vdW": [-0.22, 0.42, 10.3, 10.9, 11.4], "RPBE": [-0.35, 0.26, 12.1, 12.4, 12.6], "bonds_at_the_saddle": "C–H 1.43 Å", "log10_prefactor": 14.7}, {"step": "CHCO* → CO* + CH*", "rev-vdW-DF2": [-1.31, 0.41, 9.4, 10.1, 10.6], "r²SCAN+rVV10": [-1.49, 0.37, 9.9, 10.5, 10.9], "optB88-vdW": [-1.3, 0.44, 9.2, 9.9, 10.4], "RPBE": [-1.37, 0.39, 9.6, 10.3, 10.8], "bonds_at_the_saddle": "C–C 1.66 Å", "log10_prefactor": 13.7}, {"step": "C2H4* → C2H4(g)", "times": "2", "rev-vdW-DF2": [1.39, 1.39, 2.7, 5.1, 6.8], "r²SCAN+rVV10": [1.6, 1.6, 0.4, 3.2, 5.2], "optB88-vdW": [1.35, 1.35, 3.1, 5.5, 7.1], "RPBE": [0.61, 0.61, 11.0, 12.0, 12.7], "log10_prefactor": 17.3}, {"step": "CO* → CO(g)", "rev-vdW-DF2": [2.18, 2.18, -6.5, -2.7, 0.0], "r²SCAN+rVV10": [2.43, 2.43, -9.2, -4.8, -1.8], "optB88-vdW": [2.13, 2.13, -6.0, -2.3, 0.4], "RPBE": [1.8, 1.8, -2.5, 0.7, 2.9], "log10_prefactor": 16.5}, {"step": "2 CH* → C2H2*", "times": "1/2", "rev-vdW-DF2": [0.63, 1.26, -0.6, 1.8, 3.5], "r²SCAN+rVV10": [0.71, 1.31, -1.2, 1.3, 3.0], "optB88-vdW": [0.56, 1.23, -0.3, 2.0, 3.6], "RPBE": [0.58, 1.23, -0.3, 2.0, 3.6], "bonds_at_the_saddle": "C–C 2.33 Å", "log10_prefactor": 12.9}, {"step": "C2H2* → C2H2(g)", "times": "1/2", "rev-vdW-DF2": [3.06, 3.06, -14.7, -9.2, -5.3], "r²SCAN+rVV10": [3.38, 3.38, -18.1, -12.0, -7.7], "optB88-vdW": [2.89, 2.89, -13.0, -7.7, -4.0], "RPBE": [2.31, 2.31, -6.8, -2.6, 0.3], "log10_prefactor": 17.7}, {"step": "2 H* → H2*", "times": "3/2", "rev-vdW-DF2": [0.96, 1.01, 4.0, 6.0, 7.3], "r²SCAN+rVV10": [1.18, 1.19, 2.2, 4.4, 6.0], "optB88-vdW": [0.88, 0.95, 4.7, 6.5, 7.8], "RPBE": [0.77, 0.93, 4.9, 6.7, 7.9], "bonds_at_the_saddle": "H–H 0.76 Å", "log10_prefactor": 14.9}, {"step": "H2* → H2(g)", "times": "3/2", "rev-vdW-DF2": [0.05, 0.05, 11.1, 11.0, 11.0], "r²SCAN+rVV10": [0.06, 0.06, 11.0, 10.9, 10.9], "optB88-vdW": [0.06, 0.06, 11.0, 10.9, 10.9], "RPBE": [-0.02, 0.0, 11.8, 11.6, 11.5], "log10_prefactor": 11.4}, {"step": "Ir* → Ir(s)", "reaction_energy_eV": {"rev-vdW-DF2": -1.83, "r²SCAN+rVV10": -1.93, "optB88-vdW": -1.73, "RPBE": -1.72}}]}, {"dose": "CH3OH", "sum": "CH3C(C)O* → C2H2(g) + CO(g) + 1/2 H2(g)", "steps": [{"step": "CH3C(C)O* → CH3CO* + C*", "rev-vdW-DF2": [-0.16, 0.63, 5.1, 6.3, 7.0], "r²SCAN+rVV10": [-0.36, 0.52, 6.3, 7.2, 7.8], "optB88-vdW": [-0.11, 0.71, 4.3, 5.6, 6.5], "RPBE": [0.12, 0.95, 1.7, 3.4, 4.6], "bonds_at_the_saddle": "C–C 1.96 Å", "log10_prefactor": 11.8}, {"step": "CH3CO* → CH2CO* + H*", "values": "as above"}, {"step": "CH2CO* → CHCO* + H*", "values": "as above"}, {"step": "CHCO* → CO* + CH*", "values": "as above"}, {"step": "CO* → CO(g)", "values": "as above"}, {"step": "C* + H* → CH*", "rev-vdW-DF2": [-0.47, 0.63, 6.5, 7.6, 8.4], "r²SCAN+rVV10": [-0.37, 0.68, 6.0, 7.2, 8.1], "optB88-vdW": [-0.5, 0.66, 6.2, 7.3, 8.2], "RPBE": [-0.54, 0.62, 6.6, 7.7, 8.5], "bonds_at_the_saddle": "C–H 1.53 Å", "log10_prefactor": 13.2}, {"step": "2 CH* → C2H2*", "values": "as above"}, {"step": "C2H2* → C2H2(g)", "values": "as above"}, {"step": "2 H* → H2*", "times": "1/2", "values": "as above"}, {"step": "H2* → H2(g)", "times": "1/2", "values": "as above"}]}]}, "competing_reactions": {"fastest_steps_of_each_reactant_and_ligand": {"Ir(C2H4)2(acac)*": [{"step": "Ir(C2H4)2(acac)* + H* → Ir(C2H4)2* + Hacac*", "note": "Its top isn't a converged saddle, but is held where a learned potential's was.", "rev-vdW-DF2": [-0.41, 0.37, 10.7, 11.3, 11.7], "r²SCAN+rVV10": [-0.48, 0.55, 8.8, 9.7, 10.4], "optB88-vdW": [-0.3, 0.38, 10.6, 11.2, 11.6], "RPBE": [-0.61, 0.12, 13.0, 13.1, 13.1], "log10_prefactor": 14.6}, {"step": "Ir(C2H4)2(acac)* → Ir(CH3C(O)CC(CH3)O)(C2H4)2* + H*", "values": "as above"}, {"step": "Ir(C2H4)2(acac)* → Ir(C2H4)2* + acac*", "note": "Its top is the highest of several saddles.", "rev-vdW-DF2": [-0.51, 0.44, 8.9, 9.6, 10.2], "r²SCAN+rVV10": [-0.61, 0.47, 8.6, 9.4, 10.0], "optB88-vdW": [-0.42, 0.46, 8.7, 9.5, 10.1], "RPBE": [-0.75, 0.32, 10.2, 10.7, 11.1], "bonds_at_the_saddle": "Ir–O 2.61 Å", "log10_prefactor": 13.5}, {"step": "Ir(C2H4)2(acac)* → Ir(C2H4)2(acac)(g)", "rev-vdW-DF2": [2.49, 2.49, -6.1, -1.5, 1.6], "r²SCAN+rVV10": [3.06, 3.06, -12.2, -6.6, -2.6], "optB88-vdW": [2.48, 2.48, -6.0, -1.5, 1.7], "RPBE": [-0.33, 0.0, 13.0, 13.1, 13.1], "log10_prefactor": 20.3}], "CH3OH*": [{"step": "CH3OH* → CH3OH(g)", "rev-vdW-DF2": [0.71, 0.71, 9.6, 10.7, 11.4], "r²SCAN+rVV10": [0.9, 0.9, 7.5, 9.0, 10.0], "optB88-vdW": [0.73, 0.73, 9.4, 10.5, 11.3], "RPBE": [0.04, 0.04, 13.0, 13.1, 13.1], "log10_prefactor": 16.9}, {"step": "acac* + CH3OH* → Hacac* + CH3O*", "rev-vdW-DF2": [0.27, 0.27, 9.8, 10.4, 10.8], "r²SCAN+rVV10": [0.21, 0.21, 10.3, 10.8, 11.2], "optB88-vdW": [0.29, 0.29, 9.6, 10.2, 10.6], "RPBE": [0.51, 0.51, 7.2, 8.2, 9.0], "bonds_at_the_saddle": "O–H 1.30 Å, O–H 1.16 Å", "log10_prefactor": 12.7}, {"step": "CH3OH* → CH2OH* + H*", "rev-vdW-DF2": [-0.22, 0.72, 6.8, 7.9, 8.7], "r²SCAN+rVV10": [-0.32, 0.75, 6.5, 7.7, 8.5], "optB88-vdW": [-0.16, 0.81, 5.9, 7.1, 8.1], "RPBE": [-0.01, 0.75, 6.5, 7.7, 8.5], "bonds_at_the_saddle": "C–H 1.53 Å", "log10_prefactor": 14.3}], "C2H4*": [{"step": "C2H4* → CH2CH* + H*", "rev-vdW-DF2": [-0.17, 0.28, 10.9, 11.2, 11.4], "r²SCAN+rVV10": [-0.25, 0.2, 11.7, 11.8, 12.0], "optB88-vdW": [-0.08, 0.4, 9.6, 10.1, 10.5], "RPBE": [-0.06, 0.39, 9.7, 10.2, 10.6], "bonds_at_the_saddle": "C–H 1.48 Å", "log10_prefactor": 13.6}, {"step": "C2H4* → C2H4(g)", "values": "as above"}, {"step": "C2H4* → 2 CH2*", "rev-vdW-DF2": [0.34, 1.45, -1.7, 0.9, 2.8], "r²SCAN+rVV10": [0.27, 1.45, -1.7, 0.9, 2.8], "optB88-vdW": [0.41, 1.52, -2.4, 0.4, 2.3], "RPBE": [0.42, 1.54, -2.6, 0.2, 2.1], "bonds_at_the_saddle": "C–C 2.07 Å", "log10_prefactor": 13.7}], "acac*": [{"step": "acac* + CH3OH* → Hacac* + CH3O*", "values": "as above"}, {"step": "acac* → CH3C(O)CC(CH3)O* + H*", "rev-vdW-DF2": [-0.39, 0.5, 9.4, 10.2, 10.7], "r²SCAN+rVV10": [-0.48, 0.52, 9.2, 10.0, 10.5], "optB88-vdW": [-0.36, 0.51, 9.2, 10.0, 10.6], "RPBE": [-0.46, 0.32, 11.2, 11.7, 12.0], "bonds_at_the_saddle": "C–H 1.48 Å", "log10_prefactor": 14.5}, {"step": "acac* → CH3C(CH)O* + CH3CO*", "rev-vdW-DF2": [-0.71, 0.39, 9.1, 9.8, 10.3], "r²SCAN+rVV10": [-0.8, 0.41, 9.0, 9.7, 10.2], "optB88-vdW": [-0.7, 0.37, 9.3, 10.0, 10.4], "RPBE": [-0.94, 0.36, 9.5, 10.1, 10.6], "bonds_at_the_saddle": "C–C 2.10 Å", "log10_prefactor": 13.2}]}, "the_precursor_alone": {"about": "One dose and purge of the precursor on the clean face at 400 °C, in rev-vdW-DF2's simulation.", "gases_given_off_less_taken_up_per_nm2": {"H2(g)": 7.9, "CO(g)": 3.4, "Ir(C2H4)2(acac)(g)": -1.8, "C2H4(g)": 1.7, "C2H2(g)": 1.2, "Hacac(g)": 0.11, "CH2CO(g)": 0.0063}, "left_on_each_nm2": {"C*": 3.2, "CH*": 1.2, "C2*": 0.9, "CHC*": 0.27}, "one_of_its_routes": "Ir(C2H4)2(acac)(g) → Ir(s) + 2 C2H4(g) + 2 CO(g) + 5/2 H2(g) + 2 CH* + C*", "steps": [{"step": "Ir(C2H4)2(acac)(g) → Ir(C2H4)2(acac)*", "values": "as above"}, {"step": "Ir(C2H4)2(acac)* → Ir(CH3C(O)CC(CH3)O)(C2H4)2* + H*", "values": "as above"}, {"step": "Ir(CH3C(O)CC(CH3)O)(C2H4)2* → Ir(C2H4)2* + CH3C(O)CC(CH3)O*", "values": "as above"}, {"step": "CH3C(O)CC(CH3)O* → CH3C(C)O* + CH3CO*", "values": "as above"}, {"step": "Ir(C2H4)2* → Ir(C2H4)* + C2H4*", "values": "as above"}, {"step": "CH3C(C)O* → CH3CO* + C*", "values": "as above"}, {"step": "Ir(C2H4)* → Ir* + C2H4*", "values": "as above"}, {"step": "CH3CO* → CH2CO* + H*", "times": "2", "values": "as above"}, {"step": "CH2CO* → CHCO* + H*", "times": "2", "values": "as above"}, {"step": "CHCO* → CO* + CH*", "times": "2", "values": "as above"}, {"step": "C2H4* → C2H4(g)", "times": "2", "values": "as above"}, {"step": "CO* → CO(g)", "times": "2", "values": "as above"}, {"step": "2 H* → H2*", "times": "5/2", "values": "as above"}, {"step": "H2* → H2(g)", "times": "5/2", "values": "as above"}, {"step": "Ir* → Ir(s)", "values": "as above"}]}, "by_thermodynamics": {"about": "Each reactant's most favourable overall reaction by itself or with the film, whatever its rate, among the calculated solids and this network's gases, by rev-vdW-DF2's free energy at 300 °C.", "Ir(C2H4)2(acac)": {"reaction": "Ir(C2H4)2(acac)(g) → Ir(s) + 17/4 C(s) + CO2(g) + 15/4 CH4(g)", "electronic energy, and free energy at 200, 300 and 400 °C with each gas at 1 bar, in eV": {"rev-vdW-DF2": [-4.35, -6.82, -7.28, -7.73], "r²SCAN+rVV10": [-4.37, -6.84, -7.31, -7.76], "optB88-vdW": [-4.28, -6.75, -7.21, -7.66], "RPBE": [-4.21, -6.68, -7.14, -7.59]}, "agreement": "The functionals agree on the sign at 300 °C, where they differ by up to 0.17 eV, or 2% of its mean size."}, "CH3OH": {"reaction": "CH3OH(g) → 1/4 CO2(g) + 3/4 CH4(g) + 1/2 H2O(g)", "electronic energy, and free energy at 200, 300 and 400 °C with each gas at 1 bar, in eV": {"rev-vdW-DF2": [-0.68, -0.99, -1.04, -1.09], "r²SCAN+rVV10": [-0.7, -1.01, -1.06, -1.11], "optB88-vdW": [-0.68, -0.99, -1.04, -1.1], "RPBE": [-0.78, -1.09, -1.15, -1.2]}, "agreement": "The functionals agree on the sign at 300 °C, where they differ by up to 0.11 eV, or 10% of its mean size."}}, "decomposition_in_the_gas": {"method": "Single points in Gaussian bases in our DFT code, on PBE0-D3(BJ) structures, for the single steps that a search with the learned potential OrbMol-v2 found likeliest. Saddles have transition-state theory's rates, and bonds that break without one a ceiling, from rejoining at every collision. The rates are for 10 Pa of the vapour in 100 Pa of N2, and are forward ones alone, so less is lost where the products rejoin. Surfaces, chains and routes of several steps aren't counted, and can be far faster. Against 5 measured rates of silanes' and aluminium alkyls' eliminations at high pressure, the rates were off by a mean factor of 18.1 in ωB97M-V, 19.8 in PBE0-D3(BJ) and 86.0 in r²SCAN-D4. As free-energy barriers, in ωB97M-V, 8 differences between them of over 0.2 eV (0.68 on average) were 29% off, and 100% had the right sign. So ωB97M-V missed our pass mark (tenfold, with differences under 50% off and 85% right in sign). No transition metal's rate was checked, nor the slowing at low pressure. These rates aren't in the simulation.", "Ir(C2H4)2(acac)": {"no_result": "It isn't given here."}, "CH3OH": {"fastest_at_400_°C": "CH3OH → CH3 + OH", "log10 of a ceiling on the calculated channels' forward rate per second at 200, 300 and 400 °C": {"ωB97M-V": [-27.2, -20.1, -15.0], "PBE0-D3(BJ)": [-26.3, -19.3, -14.4], "r²SCAN-D4": [-24.5, -17.9, -13.2], "ωB97M(2)": [-27.5, -20.3, -15.2], "CCSD(T)": [-26.8, -19.7, -14.8]}}}}, "simulated_growth": {"about": "Simulated every 25 °C. Growth is the metal's atoms a nm² in the last cycle, and counts from 0.15. It's unlimited, as in chemical vapour deposition, if it's over 30 or if a dose of the precursor by itself still deposits over a quarter as much after 200 to 1,900 s of it, on the shared steps, which lack any traps or routes that this cycle's add. That deposit may then still be changing, by tenfold or more. What one reactant deposits otherwise is named at about that share, and etching is a net loss of the metal. Such rates assume an endless supply of gas. Self-limited growth needn't be saturated, since the cycle may clear the residues that stop a reactant by itself. A window is where growth is self-limited, the metal's share of the deposit is within 9 at.% of the film's, the precursor doesn't go on depositing with its residues, and no foreign solid is named. One is named only if it's favoured at the end of every dose (in unlimited growth, of the precursor's), among the elements and the incomplete set of compounds, nearly all binary, that were calculated. The face also has to hold over one atom a nm² of each of its foreign elements, even if only in whole ligands, so a solid may be favoured within a window too. Of several, the one that gains most for each of its atoms is named, though another may be more stable. All four functionals put every checked deposition from a halide, a carbonyl or RuO4 too far uphill, by about half of its enthalpy's mean size, so a lack of growth, or etching, may be false even where they agree.", "doubt": "The precursor's carbon has no sink in the model's main runs, so any that stays shuts the face, and limits the growth by assumption. A lack of deposition by the precursor alone, or a window's upper end, is therefore no sign that it's stable. In the other limit, if its carbon can also become graphite with no barrier, which may be too easy, the precursor alone first goes on depositing at 150 °C in rev-vdW-DF2. Only bare C atoms and chains become graphite, so any other fragments can jam the face, and delay that by over 100 K.", "rev-vdW-DF2": {"outcomes": {"50 to 300 °C": "no growth of Ir, with solid C favoured", "325 to 650 °C": "unlimited growth, with solid C favoured"}, "°C": [100, 150, 200, 250, 300, 350, 400], "Ir in a cycle": [0, 0, 0, 0.0086, 0.075, 0.3, 0.59], "Ir from the precursor alone, with no sink for its carbon": [0.024, 0, 0, 0, 0.037, 0.18, 0.4], "Ir from the precursor alone, if its residues can form solids, and its carbon graphite, with no barrier": [0.028, 0.17, 2.0, 25, 220, 1400, 6400], "C left in broken ligands by its first dose": [9.4, 9.5, 10, 11, 9.8, 8.1, 6.7], "at_300_°C_where_the_cycles_give_no_growth": {"left_on_each_nm2": {"CH*": 6.7, "C*": 0.41, "CHC*": 0.39, "CH2C*": 0.3}, "most_limiting_step": "C2H2* → C2H2(g), in the dose and purge of CH3OH. Its barrier on the bare face is 3.06 eV. Made ten times faster both ways, it raises the growth a few cycles later from 0.075 to 0.23, the most of 39 tried that pile up no residue. Over the last 20 of 200 more cycles the mean growth is 0.23 with that haste, and 0.075 without."}}, "r²SCAN+rVV10": {"outcomes": {"50 to 325 °C": "no growth of Ir, with solid C favoured", "350 to 650 °C": "unlimited growth, with solid C favoured"}, "°C": [100, 150, 200, 250, 300, 350, 400], "Ir in a cycle": [0, 0, 0, 0.016, 0.062, 0.22, 0.53], "Ir from the precursor alone, with no sink for its carbon": [0.016, 0, 0, 0, 0.021, 0.11, 0.4], "Ir from the precursor alone, if its residues can form solids, and its carbon graphite, with no barrier": [0.017, 0.031, 0.45, 4.9, 44, 300, 1600], "C left in broken ligands by its first dose": [11, 11, 11, 9.8, 10, 9.6, 8.7], "at_325_°C_where_the_cycles_give_no_growth": {"left_on_each_nm2": {"CH*": 7.9, "CHC*": 0.4, "C*": 0.26, "CH2C*": 0.17}, "most_limiting_step": "C2H2* → C2H2(g), in the dose and purge of Ir(C2H4)2(acac). Its barrier on the bare face is 3.38 eV. Made ten times faster both ways, it raises the growth a few cycles later from 0.12 to 0.24, the most of 37 tried that pile up no residue. Over the last 20 of 200 more cycles the mean growth is 0.24 with that haste, and 0.12 without."}}, "optB88-vdW": {"outcomes": {"50 to 275 °C": "no growth of Ir, with solid C favoured", "300 to 650 °C": "unlimited growth, with solid C favoured"}, "°C": [100, 150, 200, 250, 300, 350, 400], "Ir in a cycle": [0.0096, 0, 0, 0.029, 0.31, 1.1, 2.4], "Ir from the precursor alone, with no sink for its carbon": [0.018, 0, 0, 0.006, 0.094, 0.7, 2.2], "Ir from the precursor alone, if its residues can form solids, and its carbon graphite, with no barrier": [0.018, 0.24, 2.7, 32, 280, 1700, 7500], "still_changing_in_the_last_cycle": "100 °C", "C left in broken ligands by its first dose": [9.1, 9.1, 13, 14, 14, 10, 5.5], "at_275_°C_where_the_cycles_give_no_growth": {"left_on_each_nm2": {"CH*": 3.9, "CH3C(C)O*": 1.7, "CH2C*": 0.62, "O*": 0.28}, "most_limiting_step": "C2H2* → C2H2(g), in the dose and purge of CH3OH. Its barrier on the bare face is 2.89 eV. Made ten times faster both ways, it raises the growth a few cycles later from 0.11 to 0.31, the most of 37 tried that pile up no residue. Over the last 20 of 200 more cycles the mean growth is 0.31 with that haste, and 0.11 without."}}, "RPBE": {"outcomes": {"50 to 650 °C": "no growth of Ir"}, "°C": [100, 150, 200, 250, 300, 350, 400], "Ir in a cycle": [0, 0, 0, 0, 0, 0, 0], "Ir from the precursor alone, with no sink for its carbon": [0, 0, 0, 0, 0, 0, 0], "Ir from the precursor alone, if its residues can form solids, and its carbon graphite, with no barrier": [0, 0, 0, 0, 0, 0, 0], "C left in broken ligands by its first dose": [0, 0, 0, 0, 0, 0, 0], "at_400_°C_where_the_cycles_give_no_growth": {"left_on_each_nm2": {"C*": 0.7, "O*": 0.12}, "most_limiting_step": "None was found within a few cycles, but making OH* + C* → COH* ten times faster both ways helps later. Over the last 20 of 200 more cycles the mean growth is 2.8e-07 with that haste, and 1.9e-07 without. No other step was followed so long."}}, "rev-vdW-DF2, if every adsorbate crowds every other": {"50 to 300 °C": "no growth of Ir, with solid C favoured", "325 to 650 °C": "unlimited growth, with solid C favoured"}}, "one_simulated_cycle": {"about": "Cycle 5 of rev-vdW-DF2's simulation at 325 °C, on each nm². Only the largest amounts are given.", "doses": [{"dose": "Ir(C2H4)2(acac)", "gases_given_off_less_taken_up": {"H2(g)": 0.36, "C2H4(g)": 0.32, "CO(g)": 0.22, "Ir(C2H4)2(acac)(g)": -0.17, "C2H2(g)": 0.13}, "left_after_its_purge": {"CH*": 5.4, "C*": 0.85, "CHC*": 0.58, "CH2C*": 0.2, "C2*": 0.2, "CH3C(C)O*": 0.12}}, {"dose": "CH3OH", "gases_given_off_less_taken_up": {"H2(g)": 13, "CH3OH(g)": -8.0, "CO(g)": 4.7, "HCHO(g)": 3.2, "C2H2(g)": 0.18, "CO2(g)": 0.072, "H2O(g)": 0.029}, "left_after_its_purge": {"CH*": 5.6, "C*": 0.91, "CHC*": 0.49, "CH2C*": 0.19, "C2*": 0.15}}]}, "simulated_window_up_to_400_°C": {"rev-vdW-DF2": "none", "r²SCAN+rVV10": "none", "optB88-vdW": "none", "RPBE": "none", "agreement": "No functional has one.", "rev-vdW-DF2, if every adsorbate crowds every other": "none"}}